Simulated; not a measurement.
{"formula": "TiMnCoGe", "space_group": "F-43m", "property": "lattice thermal conductivity", "of": {"temperature_K": 300}, "method": {"name": "the phonons' Boltzmann equation with three-phonon, four-phonon and isotope scattering, and wave-like tunnelling between branches, on forces from r²SCAN", "program": "The DFT code, phono3py 4.13 and FourPhonon 1.3, with our own scripts for the force constants", "known_error": "In our test of r²SCAN near 300 K on 44 crystals that are bonded in three dimensions, it lay typically 13% above single crystals' measured values and 50% above polycrystals', and one in ten was off by a factor of 2."}, "notes": ["The conductivity is a mean over directions, for the perfect lattice as it is at 0 K, whether or not that survives to this temperature.", "The force constants were fitted to the forces in 84 randomly displaced supercells, with Born charges found by perturbation theory with r²SCAN.", "The strongest bonds set the cubic forces' share, which says little of a loosely held atom.", "The carriers' medians are weighted by the heat that each mode carries, and that of the free path needn't be the product of the other two. These medians follow whichever modes still carry the heat, so more scattering can raise them.", "Branches are counted from the lowest at each wavevector.", "The phonons' mesh has 3,375 wavevectors, and a listed mode's share of the heat is that of all its equivalent wavevectors together. The modes nearest Γ also stand for the longer waves that the mesh misses, so their shares, and those of the lowest frequencies, depend on the mesh.", "The grains' walls are taken to scatter every phonon.", "The crystal is taken as perfectly ordered, and any mixing of its elements on one kind of site, as in a solid solution, would usually lower the conductivity, and greatly if their masses differ widely.", "Wavevectors q are in the reciprocal axes of the conventional cell.", "The remaining notes are on the crystal's structure and ground state.", "r²SCAN puts the magnetic metals Cr, Fe and Co too low in energy beside many of their compounds, so one that has been made can seem unstable, most of all where that element is among its competing phases.", "In an intermetallic compound, boride, carbide or silicide of a transition metal, the gap in r²SCAN can be too wide as well as too narrow."], "values": {"conductivity_W_per_m_K": 33, "isotopically_pure_conductivity_W_per_m_K": 38, "conductivity_in_100_nm_grains_W_per_m_K": 23, "frequency_below_which_heat_is_carried_in_100_nm_grains_cm-1": {"50%": 167, "90%": 275}, "percent_of_heat_by_the_lowest_three_branches_in_100_nm_grains": 58, "lattice_thermal_diffusivity_mm2_per_s": 11, "isochoric_heat_capacity_MJ_per_m3_K": 3.08, "heat_carriers": {"median_free_path_nm": 32, "median_speed_km_per_s": 2.9, "median_lifetime_ps": 13, "percent_of_heat_capacity_that_carries_half_the_heat": 7.1}, "frequency_below_which_heat_is_carried_cm-1": {"50%": 153, "90%": 267}, "percent_of_heat_by_frequency_cm-1": {"0 to 50": 8, "50 to 100": 16, "100 to 150": 24, "150 to 200": 19, "200 to 250": 17, "250 to 300": 13, "over 300": 3}, "percent_of_heat_by_branch": {"1": 21, "2": 21, "3": 23, "4": 7, "5": 4, "6": 2, "7 to 12": 21}, "modes_that_carry_the_most_heat": [{"branch": 3, "at": "q = (1/15, 1/15, 1/15)", "equivalent_wavevectors": 8, "frequency_cm-1": 47, "speed_km_per_s": 6.9, "lifetime_ps": 48, "percent_of_heat": 2.6}, {"branch": 3, "at": "q = (1/3, 1/5, 1/15)", "equivalent_wavevectors": 48, "frequency_cm-1": 149, "speed_km_per_s": 5.5, "lifetime_ps": 15, "percent_of_heat": 1.9}, {"branch": 3, "at": "q = (1/5, 1/15, 1/15)", "equivalent_wavevectors": 24, "frequency_cm-1": 88, "speed_km_per_s": 6.6, "lifetime_ps": 17, "percent_of_heat": 1.8}, {"branch": 3, "at": "q = (2/15, 0, 0)", "equivalent_wavevectors": 6, "frequency_cm-1": 53, "speed_km_per_s": 6.8, "lifetime_ps": 47, "percent_of_heat": 1.7}, {"branch": 2, "at": "q = (1/15, 1/15, 1/15)", "equivalent_wavevectors": 8, "frequency_cm-1": 27, "speed_km_per_s": 4.0, "lifetime_ps": 78, "percent_of_heat": 1.4}, {"branch": 1, "at": "q = (1/15, 1/15, 1/15)", "equivalent_wavevectors": 8, "frequency_cm-1": 27, "speed_km_per_s": 4.0, "lifetime_ps": 78, "percent_of_heat": 1.4}, {"branch": 3, "at": "q = (1/5, 1/5, 1/15)", "equivalent_wavevectors": 24, "frequency_cm-1": 114, "speed_km_per_s": 6.2, "lifetime_ps": 16, "percent_of_heat": 1.4}, {"branch": 3, "at": "q = (4/15, 2/15, 0)", "equivalent_wavevectors": 24, "frequency_cm-1": 116, "speed_km_per_s": 6.2, "lifetime_ps": 16, "percent_of_heat": 1.3}], "heat_capacity_weighted_anharmonic_linewidth_percent_of_frequency": 0.22, "cubic_forces_at_classical_thermal_displacements_percent_of_harmonic": 10, "four_phonon_percent_of_heat_carrying_phonons_scattering": 10, "tunnelling_percent_of_conductivity": 0}, "structure": {"cell": {"a": 5.768}, "sites": [["Ti", "4a", 0, 0, 0], ["Mn", "4c", 0.25, 0.25, 0.25], ["Co", "4d", 0.75, 0.75, 0.75], ["Ge", "4b", 0.5, 0.5, 0.5]], "relaxed_in": "r²SCAN", "starting_structure": "a calculated one from the Open Quantum Materials Database"}, "ground_state": {"method": "r²SCAN", "program": "dft", "energy_above_hull_meV_per_atom": 172, "magnetic_order": "none"}, "notes_on_the_results": {"notes": ["The conductivity would be 14% higher without four-phonon scattering, and 3% lower in the relaxation-time approximation.", "Our own correction for the longest sound waves, which phono3py's mesh samples poorly, gives 4% of the conductivity.", "By the fitted force constants, the lowest optical mode at Γ is 237 cm⁻¹, with 67% of its kinetic energy on Ge and 22% on Co; and the lowest mode of the waves that double the cell, at L, is 168 cm⁻¹, moving the atoms mostly across the wavevector, with 72% of its kinetic energy on Ge and 19% on Co. A mode can be low because its atoms are heavy, so these shares needn't show which atom is held most loosely.", "A separate calculation of its harmonic spectrum, by frozen waves, found no imaginary mode at its own wavevectors."]}, "run_times": {"this_property": ["Drawing of randomly displaced supercells: 1 s on 4 vCPUs (AMD EPYC).", "r²SCAN single point, 82 runs: from 8 s (20 atoms, 72 k-points) to 50 s (32 atoms, 120 k-points) on 16 vCPUs, summing to 29 min.", "r²SCAN single point, 6 runs (16 atoms, 96 k-points): 36 to 43 s each on 4 vCPUs, summing to 4.0 min.", "r²SCAN DFPT permittivity and Born charges with their ground state (4 atoms, 9×9×9 k-mesh, further k-points of its own for the field's response): 28 s on 4 vCPUs (AMD EPYC).", "phono3py and FourPhonon, phonon Boltzmann transport with three-phonon scattering and randomly sampled four-phonon processes, after a fit of force constants to given forces (4 atoms, 3,375 three-phonon q-points): 1.9 min on 16 vCPUs (AMD EPYC).", "Together these used 8.5 vCPU-hours."]}}